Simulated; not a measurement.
{"formula": "Gd2Sc2Tl2O", "space_group": "I4/mmm", "property": "Mössbauer parameters", "of": {"nucleus": "155Gd"}, "method": {"name": "r²SCAN", "program": "dft", "known_error": "In our tests its isomer shifts missed 17 measured ones by 0.02 mm/s on average, of a range of 0.7."}, "notes": ["The parameters are for atoms at rest. Velocities are for the γ ray of 86.5 keV. The coupling is eQVzz, for the ground level's tabulated quadrupole moment Q of +1270 mb (Stone, IAEA, INDC(NDS)-0833, 2021).", "The isomer shift is against a source in SmPd₃, from the density at the nucleus by a straight line that is fitted to the measured shifts of 17 sites. Thirteen of those sites are in closely related silicides, and none is in an oxide. In our tests on three metals, Vzz was 0.4 to 1.6 times the measured one.", "Spin–orbit coupling is left out, which can move the gradients at and beside Gd and Tl. In our tests it moved some heavy elements' by next to nothing, and Bi's in Bi₂Se₃ by over half.", "The gradients are those of the magnetic state, whose order, uneven filling of the orbitals or slight distortion can give a site a gradient or an asymmetry that the structure's symmetry forbids.", "The remaining notes are on the crystal's structure and ground state.", "r²SCAN can choose the wrong magnetic order in a metal."], "structure": {"cell": {"a": 4.44, "c": 16.108}, "sites": [["Gd", "4e", 0, 0, 0.1665], ["Sc", "4c", 0, 0.5, 0], ["Tl", "4e", 0, 0, 0.3678], ["O", "2a", 0, 0, 0]], "relaxed_in": "r²SCAN", "starting_structure": "a guess, made by putting other elements into another crystal's structure, and relaxing or resizing it with learned potentials"}, "values": {"sites": {"Gd": {"isomer_shift_mm_per_s": 0.47, "quadrupole_coupling_mm_per_s": 2.53, "Vzz_1e21_V_per_m2": 5.75, "asymmetry": 0.19, "Vzz_axis": "along c (towards a neighbouring O)"}}}, "ground_state": {"method": "r²SCAN", "program": "dft", "energy_above_hull_meV_per_atom": 0, "magnetic_order": "antiferromagnetic"}, "notes_on_the_results": {"notes": ["No hyperfine field is given, since in our tests at Eu and Gd its contact part was 3 to 8 times the whole measured field."]}, "run_times": {"this_property": ["r²SCAN single point with electric field gradients, 2 runs (28 atoms, spin-polarised): 39 s (80 k-points) and 1.8 min (160 k-points) on 16 vCPUs."]}}